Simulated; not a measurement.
{"defect": "interstitial O", "place": "0.5 Å into the amorphous SiO₂ from interface 2, the N face, (000-1), of Al₀.₂₅Ga₀.₇₅N under SiO₂", "stack": "SiO₂ on the polar faces of Al₀.₂₅Ga₀.₇₅N", "series": ["interstitial O in a stack of SiO₂ on the polar faces of Al₀.₂₅Ga₀.₇₅N, by its depth at interface 2, the N face, (000-1), of Al₀.₂₅Ga₀.₇₅N under SiO₂"], "model": "The clean cell has 266 atoms and is 11.5 × 11.5 Å in the plane. It repeats 12 Å of Al₀.₂₅Ga₀.₇₅N and 13 Å of amorphous SiO₂, with no vacuum. In the plane the Al₀.₂₅Ga₀.₇₅N has r²SCAN's lattice constant of GaN (a = 3.184 Å). About a quarter of each plane's cations are Al, at random, but its band edges are an ordered alloy's. The film is one small, fully bonded network of about 2.3 g/cm³, which stands in for the glass. Interface 1 has nine Ga–O and three Al–O bonds to the film. Interface 2 has seven N–Si and four N–Ga bonds to the film, with four Ga atoms in the film beside it. Both faces' bonding was chosen by counting electrons, to fill every bond and to offset the crystal's polarisation. The cell has one threefold Al atom and three threefold O atoms. The cell began with the bonds of a model of SiO₂ on the polar faces of GaN. That is one of 48 networks that were annealed by switching bonds under a model of springs, with six H atoms on chosen sorts of site. The learned potential PET-MAD relaxed the lowest, and r²SCAN chose among eight for a low energy, a clean gap, a small field in the channel and a usual density. The cell was aged until 47 anneals and pushes with PET-MAD proposed nothing that r²SCAN put 0.01 eV lower. r²SCAN then relaxed its atoms and its period. A real interface has many local structures, and this is only one.", "method": "Plane-wave PAW DFT in our DFT code, with waves that fade out about a cutoff of 510 eV and end at 561, the one k-point (¼, ¼, ¼) and 0.01 eV of Gaussian smearing. The meta-GGA r²SCAN and the screened hybrid HSE06 each relaxed all the atoms, at a fixed lattice. The learned potential PET-MAD, which knows no charge, relaxed 107 starts near this site and proposed 32 forms. Rough neutral single points, and then the relaxed states' orbitals, suggested which charges could be stable with the Fermi level between about -0.8 and 5.3 eV on HSE06's scale below. No charge past ±4 was tried, nor past ±2 in a cell that differs from the clean one only by an O atom or an added H. r²SCAN relaxed the likeliest forms, and some that were built by rule, with the charge +2, +1, 0, −1 or −2. In each charge that it held, it also relaxed any new form among the lowest two that another learned potential found from those forms and 32 or more distortions. That search had two rounds, whose starts and forms are counted together, repeats included. The second had more and other distortions, and handed up to twice as many forms to r²SCAN. In the end, in the model of the images, one Gaussian and its dipole were replaced, unless that gave a lower energy, by three Gaussian charges of either sign, at the defect's centre and 4 Å above and below it, which add up to its own and are fitted to the far atoms' potential. The forms were then ranked again. HSE06 relaxed the lowest of them and further starts, with the charge +2, +1, 0, −1 or −2. Each charge's lowest state was then solved again, in every functional, with a free spin and a search for lower electronic states. A charge counts only if it stays at the defect. Its periodic images are removed by this study's own solution of Komsa and Pasquarello's model, with a Gaussian charge and a fitted dipole between layers of calculated permittivity, lined up at the far atoms. As a check, HSE06 relaxed each state again in a cell of twice the area, without that search. A layer's band edges are calculated apart, in the same functional on a k-mesh, and lined up by the potential at its inner atoms. They are the bulk material's, and lack a thin layer's confinement, though a monolayer's are those of the lone sheet. A crystal's have r²SCAN's shift from spin–orbit coupling, which nothing else has, and a glass's lie in the tails of its bands. No energy has vibrations or temperature.", "known_errors": "Against 10 measured levels of dangling bonds at Si and SiC under SiO₂, HSE06 was 0.58 eV off on average (28% of the gap). That failed our check, as it did no better between like cases than predicting no change. On Si its +1/0 levels were on average 0.31 eV too low (28%), and its 0/−1 levels 0.13 eV too high (12%). On SiC those of a C adatom over a second-layer C, which may not be the measured centre, were 2.01 eV too high (62%). On the hollow site, which was tried afterwards, its +1/0 level was 0.43 eV too low (13%), and its 0/−1 level 0.92 eV too high (28%). Against 46 measured levels of main-group defects in bulk crystals, placed in the middle of such stacks' channels, HSE06 gave a value for 43, and was 0.13 eV off on average (7% of the gap). That missed our marks, but beat predicting no change between like cases. Against 24 measured levels of transition metals placed likewise, HSE06 was 0.18 eV off on average (13% of the gap). That passed our check. Against 9 measured levels in insulators, which are less surely assigned, HSE06 gave a value for 7, and was 0.54 eV off on average (8% of the insulator's calculated gap), mostly too low. That missed our marks, but beat predicting no change between like cases. Against 36 measured valence offsets at insulators, HSE06 was 0.73 eV off on average (36% of their size), mostly too low. That missed our marks, but beat predicting no change between like cases. HSE06's isotropic hyperfine couplings were a median of 22% from 9 measured ones. That missed our marks, but beat predicting no change between like cases. This stack's HSE06 barrier for holes from Al₀.₂₅Ga₀.₇₅N into amorphous SiO₂, at its (0001) face, is 2.27 eV (70%) under one laboratory's measurement. A 4×4 k-mesh moved r²SCAN's formation energies of seven defects by up to 0.03 eV (about 1%) in a stack on Si that is 12 Å wide, and a Si vacancy's by 0.18 eV (about 5%) in one of 11 Å. The search for forms had one round unless the method says two, and it can miss a lower one, above all in a glass. After one round, a harder search put some charge over 0.1 eV lower in r²SCAN in 18 of 70 random defects, by 0.55 eV on average (19% of those formation energies) and up to 1.3. After two, a third round did so in 8 of 50 others, by 0.47 eV on average (23% of those formation energies) and up to 1.0. A state with fewer than two unpaired electrons had our DFT code's light search for lower electronic states, and its standard one lowered none of 180 such states. In 139 defects, VASP's r²SCAN levels on the same structures differed by 0.02 eV on average (0.8% of the first layer's HSE06 gap).", "notes": ["In HSE06 these atoms have left their sites in the clean stack, by up to 1.7 Å: in charge +2 and −2, Ga157. The energies and levels of such a charge include that rearrangement.", "In HSE06's charge +2, +1 and 0 the added atom has displaced one of the stack's own, which leaves O160 as the interstitial. The place given is that one's, but the near atoms are centred on the added atom.", "The defect may have further levels in its own layer's wider gap, since a charge whose orbital lies in the bands of Al₀.₂₅Ga₀.₇₅N can't be kept on it here.", "In charge −1 it lies 3.6 Å into the amorphous SiO₂ from interface 2, the N face, (000-1), of Al₀.₂₅Ga₀.₇₅N under SiO₂.", "In charge −2 it lies 3.4 Å into the amorphous SiO₂ from interface 2, the N face, (000-1), of Al₀.₂₅Ga₀.₇₅N under SiO₂.", "In the cell of twice the area, the stack rearranged far from the defect in charge −2, so that gives no check."], "conventions": "Edges, levels and orbitals count from each functional's own valence edge of Al₀.₂₅Ga₀.₇₅N, where that layer comes nearest to the defect. A formation energy has the Fermi level there, and exchanges atoms with O₂ molecules. Atoms keep their numbers in the clean stack. The near atoms' places count from the defect's centre, with z across the layers. Each is at its periodic image nearest that, so a bond may cross the cell's edge. An IAO charge is an atom's charge in our DFT code's intrinsic atomic orbitals. A distortion includes any shift of whole layers against each other, which so small a cell can exaggerate.", "band_edges_eV": {"HSE06": {"Al₀.₂₅Ga₀.₇₅N": {"valence": 0.0, "conduction": 3.72}, "amorphous SiO₂": {"valence": -0.85, "conduction": 6.62}}, "HISS": {"Al₀.₂₅Ga₀.₇₅N": {"valence": 0.0, "conduction": 4.6}, "amorphous SiO₂": {"valence": -1.07, "conduction": 7.47}}, "TASK": {"Al₀.₂₅Ga₀.₇₅N": {"valence": 0.0, "conduction": 3.68}, "amorphous SiO₂": {"valence": -0.69, "conduction": 7.81}}, "r²SCAN": {"Al₀.₂₅Ga₀.₇₅N": {"valence": 0.0, "conduction": 2.9}, "amorphous SiO₂": {"valence": -0.57, "conduction": 5.79}}, "G₀W₀ from HSE06, in the bulk crystal, on HSE06's scale, with no like correction to the defect's levels": {"known_error": "G₀W₀'s edges aren't shown to be better than the hybrids'. It has no vertex terms or vibrations, its gap of Si is 1.41 eV, or 26% over the 1.12 measured at room temperature, and a start from r²SCAN made seven crystals' gaps 6 to 15% narrower.", "Al₀.₂₅Ga₀.₇₅N": {"valence": -0.83, "conduction": 3.65}}}, "lowest held charges as the Fermi level rises through the gap of Al₀.₂₅Ga₀.₇₅N": {"HSE06": ["+2", "+1", "0", "−2"], "HISS": ["+2", "+1", "0", "−2"], "TASK": ["+2", "+1", "0", "−2"], "r²SCAN": ["+1", "0", "−2"]}, "charge_transition_levels": [{"charges": "+2/+1", "eV": {"HSE06": 0.24, "HISS": 0.41, "TASK": 0.32}, "against Al₀.₂₅Ga₀.₇₅N": {"in the gap": ["HSE06", "HISS", "TASK"]}, "in_HSE06": {"both_charges_can_be_the_lowest": true, "note": "The two charges differ in their bonds, so the distortion and any relaxation energy include that rebonding, which may have a barrier.", "from the edges of Al₀.₂₅Ga₀.₇₅N, eV": {"over_valence": 0.24, "under_conduction": 3.48}, "from the edges of amorphous SiO₂, eV": {"over_valence": 1.09, "under_conduction": 6.38}, "at the fixed atoms of charge +2": {"vertical_level_eV": 1.86, "relaxation_energy_eV": 1.62}, "eV in a cell of twice the area": 0.18}}, {"charges": "+1/0", "eV": {"HSE06": 0.93, "HISS": 1.23, "TASK": 0.45, "r²SCAN": 0.4}, "against Al₀.₂₅Ga₀.₇₅N": {"in the gap": ["HSE06", "HISS", "TASK", "r²SCAN"]}, "in_HSE06": {"both_charges_can_be_the_lowest": true, "mass_weighted_distortion_angstrom_root_u": 3.3, "from the edges of Al₀.₂₅Ga₀.₇₅N, eV": {"over_valence": 0.93, "under_conduction": 2.78}, "from the edges of amorphous SiO₂, eV": {"over_valence": 1.79, "under_conduction": 5.69}, "at the fixed atoms of charge +1": {"vertical_level_eV": 2.19, "relaxation_energy_eV": 1.25}, "at the fixed atoms of charge 0": {"vertical_level_eV": -0.1, "relaxation_energy_eV": 1.04}, "eV in a cell of twice the area": 0.94}}, {"charges": "0/−1", "eV": {"HSE06": 3.72, "HISS": 4.06, "TASK": 2.72, "r²SCAN": 3.02}, "against Al₀.₂₅Ga₀.₇₅N": {"over the conduction edge": ["HSE06", "r²SCAN"], "in the gap": ["HISS", "TASK"]}, "in_HSE06": {"both_charges_can_be_the_lowest": false, "mass_weighted_distortion_angstrom_root_u": 13.6, "note": "The two charges differ in their bonds, so the distortion and any relaxation energy include that rebonding, which may have a barrier.", "from the edges of Al₀.₂₅Ga₀.₇₅N, eV": {"over_valence": 3.72, "under_conduction": 0.0}, "from the edges of amorphous SiO₂, eV": {"over_valence": 4.57, "under_conduction": 2.9}, "eV in a cell of twice the area": 3.73}}, {"charges": "0/−2", "eV": {"HSE06": 2.56, "HISS": 2.93, "TASK": 1.65, "r²SCAN": 1.91}, "against Al₀.₂₅Ga₀.₇₅N": {"in the gap": ["HSE06", "HISS", "TASK", "r²SCAN"]}, "in_HSE06": {"both_charges_can_be_the_lowest": true, "note": "The two charges differ in their bonds, so the distortion and any relaxation energy include that rebonding, which may have a barrier.", "from the edges of Al₀.₂₅Ga₀.₇₅N, eV": {"over_valence": 2.56, "under_conduction": 1.16}, "from the edges of amorphous SiO₂, eV": {"over_valence": 3.42, "under_conduction": 4.06}}}, {"charges": "−1/−2", "eV": {"HSE06": 1.41, "HISS": 1.81, "TASK": 0.58, "r²SCAN": 0.8}, "against Al₀.₂₅Ga₀.₇₅N": {"in the gap": ["HSE06", "HISS", "TASK", "r²SCAN"]}, "in_HSE06": {"both_charges_can_be_the_lowest": false, "note": "The two charges differ in their bonds, so the distortion and any relaxation energy include that rebonding, which may have a barrier.", "from the edges of Al₀.₂₅Ga₀.₇₅N, eV": {"over_valence": 1.41, "under_conduction": 2.31}, "from the edges of amorphous SiO₂, eV": {"over_valence": 2.26, "under_conduction": 5.21}, "at the fixed atoms of charge −1": {"vertical_level_eV": 4.04, "relaxation_energy_eV": 2.63}}}], "U = E(q+1) + E(q−1) − 2E(q), in eV, by q": {"+1": {"HSE06": 0.7, "HISS": 0.81, "TASK": 0.13}, "0": {"HSE06": 2.78, "HISS": 2.83, "TASK": 2.27, "r²SCAN": 2.62}, "−1": {"HSE06": -2.31, "HISS": -2.25, "TASK": -2.14}}, "charge_states": [{"charge": "+2", "formation_energy_eV": {"HSE06": -1.13, "HISS": -1.72}, "in_HSE06": {"net_spin_moment_mu_B": 2, "atoms": [{"atom": "O267", "bonds_angstrom": {"Si206": 1.586, "Ga157": 1.82}, "bond_angles_degrees": [158.7], "iao_charge": -0.85}, {"atom": "O160", "bonds_angstrom": {"N12": 1.218}, "iao_charge": -0.01, "iao_charge_in_the_clean_stack": -0.87}, {"atom": "N12", "bonds_angstrom": {"O160": 1.218, "Ga19": 2.144, "Ga17": 2.162, "Ga24": 2.172}, "bond_angles_degrees": [100.4, 108.6, 109.8, 109.8, 113.6, 114.5], "iao_charge": -0.2, "iao_charge_in_the_clean_stack": -0.86}, {"atom": "Ga157", "bonds_angstrom": {"O158": 1.758, "O159": 1.796, "O267": 1.82, "O217": 2.221}, "bond_angles_degrees": [95.6, 102.8, 104.5, 110.8, 116.3, 124.5], "iao_charge": 1.25, "iao_charge_in_the_clean_stack": 1.11}, {"atom": "Si206", "bonds_angstrom": {"O267": 1.586, "O246": 1.63, "O251": 1.646, "N11": 1.854}, "bond_angles_degrees": [98.0, 98.9, 107.7, 111.6, 114.5, 125.7], "iao_charge": 1.72, "iao_charge_in_the_clean_stack": 1.72}], "new_bonds_angstrom": {"N12–O160": 1.22, "Ga157–O267": 1.82, "Si206–O267": 1.59}, "broken_bonds_angstrom": {"N12–Ga157": 3.95, "Ga157–O160": 2.81, "O160–Si206": 3.21}, "largest_move_of_a_host_atom_angstrom": {"within 5 Å": 2.23, "beyond": 0.37}, "hirshfeld_spins": {"O160": 0.91, "N12": 0.64}, "hyperfine_couplings_MHz": [{"atom": "O160", "isotope": "O-17", "isotropic": -39.8, "principal_values": [-89.2, -81.7, 51.6]}, {"atom": "Ga17", "isotope": "Ga-69", "isotropic": 6.4, "principal_values": [-6.6, -6.1, 31.7]}, {"atom": "Ga24", "isotope": "Ga-69", "isotropic": 6.2, "principal_values": [-4.7, -4.2, 27.5]}, {"atom": "Ga19", "isotope": "Ga-69", "isotropic": -0.8, "principal_values": [-13.2, -12.9, 23.7]}], "localised_orbitals": [{"eV": 1.26, "spin": "down", "filling": 0.0, "share_on_the_near_atoms": 0.72, "largest_shares": {"O160": 0.41, "N12": 0.28, "Ga19": 0.07}}, {"eV": 1.35, "spin": "down", "filling": 0.0, "share_on_the_near_atoms": 0.73, "largest_shares": {"O160": 0.41, "N12": 0.29, "Ga17": 0.06}}], "included_correction_for_periodic_images_eV": 0.64, "near_atoms_angstrom": {"O267": [0.02, 0.2, 0.0], "Si206": [-0.09, -1.03, 0.99], "Ga157": [0.52, 1.84, -0.63], "O246": [-1.59, -1.65, 0.85], "O251": [1.12, -2.12, 0.75], "O255": [2.45, -0.07, 1.03], "O249": [-2.76, 0.34, -0.42], "O160": [-0.79, 1.98, 1.86], "N11": [0.01, -0.94, 2.84], "O159": [1.6, 2.45, 0.67], "O158": [-0.78, 2.98, -0.94], "Si208": [2.65, 1.47, 1.35], "Si192": [2.67, -1.66, 1.08], "O217": [1.96, 2.17, -2.28], "Si179": [-3.65, 0.02, 0.91], "N12": [-0.84, 2.09, 3.07], "O236": [-2.11, 1.39, -2.85], "Si183": [-3.25, 0.67, -1.94], "Ga24": [-1.43, 0.07, 3.62], "Ga19": [1.11, 2.64, 3.78], "Ga17": [-2.31, 3.5, 3.79]}}, "change of HSE06's formation energy in a cell of twice the area, eV": 0.05}, {"charge": "+1", "formation_energy_eV": {"HSE06": -0.89, "HISS": -1.31, "r²SCAN": -0.48}, "in_HSE06": {"net_spin_moment_mu_B": 1, "atoms": [{"atom": "O267", "bonds_angstrom": {"Si206": 1.574, "Ga157": 1.762}, "bond_angles_degrees": [143.2], "iao_charge": -0.85}, {"atom": "O160", "bonds_angstrom": {"N12": 1.321, "Ga157": 2.088}, "bond_angles_degrees": [134.3], "iao_charge": -0.25, "iao_charge_in_the_clean_stack": -0.87}, {"atom": "N12", "bonds_angstrom": {"O160": 1.321, "Ga19": 2.0, "Ga24": 2.043, "Ga17": 2.071}, "bond_angles_degrees": [93.9, 106.1, 108.6, 110.2, 115.6, 121.0], "iao_charge": -0.36, "iao_charge_in_the_clean_stack": -0.86}, {"atom": "Ga157", "bonds_angstrom": {"O158": 1.747, "O267": 1.762, "O159": 1.784, "O160": 2.088}, "bond_angles_degrees": [87.2, 95.1, 99.5, 110.0, 116.4, 132.1], "iao_charge": 1.23, "iao_charge_in_the_clean_stack": 1.11}, {"atom": "Si206", "bonds_angstrom": {"O267": 1.574, "O246": 1.629, "O251": 1.645, "N11": 1.813}, "bond_angles_degrees": [100.6, 101.8, 105.3, 108.9, 116.8, 124.1], "iao_charge": 1.72, "iao_charge_in_the_clean_stack": 1.72}], "new_bonds_angstrom": {"N12–O160": 1.32, "Ga157–O267": 1.76, "Si206–O267": 1.57}, "broken_bonds_angstrom": {"N12–Ga157": 3.16, "O160–Si206": 3.21}, "largest_move_of_a_host_atom_angstrom": {"beyond": 0.19}, "hirshfeld_spins": {"O160": 0.52, "N12": 0.26}, "hyperfine_couplings_MHz": [{"atom": "O160", "isotope": "O-17", "isotropic": -55.5, "principal_values": [-253.2, 42.2, 44.4]}, {"atom": "Ga17", "isotope": "Ga-69", "isotropic": 57.0, "principal_values": [37.7, 38.1, 95.1]}, {"atom": "Ga24", "isotope": "Ga-69", "isotropic": 42.5, "principal_values": [29.2, 31.0, 67.3]}, {"atom": "N12", "isotope": "N-14", "isotropic": 8.4, "principal_values": [-7.8, -6.9, 39.7]}], "localised_orbitals": [{"eV": 1.64, "spin": "down", "filling": 0.0, "share_on_the_near_atoms": 0.77, "largest_shares": {"O160": 0.48, "N12": 0.24}}], "included_correction_for_periodic_images_eV": 0.15, "near_atoms_angstrom": {"O267": [-0.07, 0.08, 0.12], "Si206": [-0.17, -1.14, 1.11], "Ga157": [-0.02, 1.84, 0.05], "O251": [1.07, -2.18, 0.8], "O246": [-1.68, -1.73, 0.92], "O255": [2.38, -0.09, 1.0], "O249": [-2.7, 0.33, -0.39], "O160": [-1.15, 1.83, 1.81], "O159": [1.47, 2.44, 0.83], "N11": [-0.05, -1.01, 2.91], "Si208": [2.58, 1.44, 1.37], "O158": [-0.93, 3.0, -0.87], "Si192": [2.62, -1.69, 1.07], "O236": [-1.96, 1.34, -2.85], "Si179": [-3.61, -0.01, 0.93], "Si183": [-3.14, 0.71, -1.93], "N12": [-0.88, 2.02, 3.09], "Ga24": [-1.45, 0.14, 3.64], "Ga19": [0.95, 2.57, 3.67], "Ga17": [-2.29, 3.37, 3.78]}}, "change of HSE06's formation energy in a cell of twice the area, eV": -0.01, "higher_forms_without_the_electronic_search": {"r²SCAN": [{"eV_higher": 0.21, "net_spin_moment_mu_B": 1, "new_bonds_angstrom": {"N12–O160": 1.34, "Ga19–O160": 1.95, "Ga157–O267": 1.75, "Si206–O267": 1.57}, "broken_bonds_angstrom": {"N12–Ga19": 2.56, "N12–Ga157": 3.28, "O160–Si206": 3.6}}, {"eV_higher": 1.92, "net_spin_moment_mu_B": 1, "new_bonds_angstrom": {"O158–O267": 1.36}}, {"eV_higher": 2.08, "net_spin_moment_mu_B": 1, "new_bonds_angstrom": {"O160–O267": 1.35}}, {"eV_higher": 2.57, "net_spin_moment_mu_B": 1, "new_bonds_angstrom": {"O172–Si192": 1.77, "O255–O267": 1.37}, "broken_bonds_angstrom": {"Si192–O255": 2.27}}]}}, {"charge": "0", "formation_energy_eV": {"HSE06": 0.05, "HISS": -0.08, "r²SCAN": -0.08}, "in_HSE06": {"net_spin_moment_mu_B": 0, "atoms": [{"atom": "O267", "bonds_angstrom": {"Si206": 1.578, "Ga157": 1.786}, "bond_angles_degrees": [127.2], "iao_charge": -0.85}, {"atom": "N12", "bonds_angstrom": {"O160": 1.446, "Ga24": 1.941, "Ga17": 1.944, "Ga19": 1.949}, "bond_angles_degrees": [81.1, 110.9, 111.4, 113.9, 115.6, 120.9], "iao_charge": -0.48, "iao_charge_in_the_clean_stack": -0.86}, {"atom": "Ga157", "bonds_angstrom": {"O158": 1.774, "O267": 1.786, "O159": 1.816, "O160": 1.897}, "bond_angles_degrees": [93.6, 102.0, 107.7, 109.3, 110.3, 129.9], "iao_charge": 1.18, "iao_charge_in_the_clean_stack": 1.11}, {"atom": "O160", "bonds_angstrom": {"N12": 1.446, "Ga157": 1.897}, "bond_angles_degrees": [128.2], "iao_charge": -0.55, "iao_charge_in_the_clean_stack": -0.87}, {"atom": "Si206", "bonds_angstrom": {"O267": 1.578, "O246": 1.639, "O251": 1.657, "N11": 1.827}, "bond_angles_degrees": [98.8, 100.2, 105.9, 106.4, 117.3, 129.1], "iao_charge": 1.71, "iao_charge_in_the_clean_stack": 1.72}], "new_bonds_angstrom": {"N12–O160": 1.45, "Ga157–O267": 1.79, "Si206–O267": 1.58}, "broken_bonds_angstrom": {"N12–Ga157": 3.01, "O160–Si206": 2.98}, "largest_move_of_a_host_atom_angstrom": {"within 5 Å": 2.07, "beyond": 0.11}, "included_correction_for_periodic_images_eV": 0.0, "near_atoms_angstrom": {"O267": [0.0, 0.0, 0.0], "Si206": [-0.16, -1.14, 1.08], "Ga157": [-0.2, 1.76, 0.24], "O246": [-1.69, -1.7, 0.93], "O251": [1.08, -2.2, 0.81], "O255": [2.39, -0.1, 1.01], "O160": [-1.23, 1.55, 1.82], "O249": [-2.68, 0.34, -0.38], "O159": [1.37, 2.41, 0.89], "N11": [-0.04, -1.02, 2.9], "Si208": [2.52, 1.44, 1.38], "O158": [-0.94, 2.97, -0.82], "Si192": [2.62, -1.69, 1.08], "O236": [-1.94, 1.34, -2.85], "Si179": [-3.57, -0.01, 0.97], "Si183": [-3.11, 0.72, -1.91], "N12": [-0.93, 2.03, 3.15], "Ga24": [-1.42, 0.2, 3.59], "Ga19": [0.89, 2.55, 3.64], "Ga17": [-2.23, 3.35, 3.72]}}, "change of HSE06's formation energy in a cell of twice the area, eV": 0.0, "higher_forms_without_the_electronic_search": {"r²SCAN": [{"eV_higher": 0.61, "net_spin_moment_mu_B": 0, "new_bonds_angstrom": {"N11–O160": 1.5, "Ga157–O217": 2.29, "Ga157–O267": 1.81, "Si206–O267": 1.6}, "broken_bonds_angstrom": {"N11–Si206": 2.72, "N12–Ga157": 4.21, "Ga157–O160": 3.26}}, {"eV_higher": 1.32, "net_spin_moment_mu_B": 0, "new_bonds_angstrom": {"N11–O160": 1.46, "Al23–O160": 1.91, "Ga24–O160": 1.83, "Ga157–O267": 1.78, "Si206–O267": 1.55}, "broken_bonds_angstrom": {"N11–Ga24": 2.91, "Ga157–O160": 4.13, "O160–Si206": 2.75}}, {"eV_higher": 1.8, "net_spin_moment_mu_B": 0, "new_bonds_angstrom": {"Ga157–O217": 2.11, "Ga157–O267": 1.84, "O160–O267": 1.5}, "broken_bonds_angstrom": {"N12–Ga157": 4.29, "Ga157–O160": 2.36}}, {"eV_higher": 2.16, "net_spin_moment_mu_B": 0, "new_bonds_angstrom": {"Ga169–O251": 2.27, "Si179–O246": 1.93, "Si206–O267": 1.64, "O251–O267": 1.46}, "broken_bonds_angstrom": {"Si206–O251": 2.5}}, {"eV_higher": 2.21, "net_spin_moment_mu_B": 0, "new_bonds_angstrom": {"O160–O267": 1.52, "Si206–O267": 1.71}}, {"eV_higher": 3.02, "net_spin_moment_mu_B": 0, "new_bonds_angstrom": {"Ga157–O267": 1.94, "O158–O267": 1.53}}]}}, {"charge": "−1", "formation_energy_eV": {"HSE06": 3.77, "HISS": 3.97, "r²SCAN": 2.93}, "in_HSE06": {"net_spin_moment_mu_B": 1, "atoms": [{"atom": "O267", "bonds_angstrom": {"Si206": 1.649}, "iao_charge": -0.48}, {"atom": "N11", "bonds_angstrom": {"Al23": 1.815, "Ga27": 1.871, "Ga24": 1.878}, "bond_angles_degrees": [88.6, 89.3, 94.6, 114.9, 122.3, 122.7], "iao_charge": -1.0, "iao_charge_in_the_clean_stack": -0.97}, {"atom": "Si206", "bonds_angstrom": {"O160": 1.583, "O246": 1.636, "O267": 1.649, "O251": 1.658}, "bond_angles_degrees": [99.9, 101.9, 112.2, 113.7, 113.9, 115.9], "iao_charge": 1.8, "iao_charge_in_the_clean_stack": 1.72}], "new_bonds_angstrom": {"Si206–O267": 1.65}, "broken_bonds_angstrom": {"N11–Si206": 3.29}, "largest_move_of_a_host_atom_angstrom": {"within 5 Å": 0.87, "beyond": 0.32}, "hirshfeld_spins": {"O267": 0.87}, "hyperfine_couplings_MHz": [{"atom": "O267", "isotope": "O-17", "isotropic": -35.6, "principal_values": [-311.9, 101.5, 103.6]}, {"atom": "Si206", "isotope": "Si-29", "isotropic": 41.2, "principal_values": [39.6, 41.2, 42.9]}, {"atom": "O251", "isotope": "O-17", "isotropic": -10.2, "principal_values": [-25.1, -2.8, -2.7]}, {"atom": "O249", "isotope": "O-17", "isotropic": -8.2, "principal_values": [-14.7, -5.0, -4.9]}], "localised_orbitals": [{"eV": 3.03, "spin": "down", "filling": 0.0, "share_on_the_near_atoms": 0.98, "largest_shares": {"O267": 0.84}}], "included_correction_for_periodic_images_eV": 0.12, "near_atoms_angstrom": {"O160": [-0.41, 0.22, 1.14], "Si206": [-0.36, -1.16, 0.36], "O267": [-0.23, -1.06, -1.28], "Ga157": [-0.36, 2.02, 1.01], "O251": [0.96, -2.09, 0.75], "O255": [2.28, -0.02, 0.89], "O246": [-1.79, -1.8, 0.84], "O249": [-2.66, 0.24, -0.43], "O158": [-1.03, 2.77, -0.47], "O159": [1.38, 2.52, 0.93], "Si192": [2.51, -1.6, 1.06], "Si208": [2.48, 1.47, 1.39], "Ga24": [-1.32, 0.26, 3.42], "Si179": [-3.58, -0.05, 0.93], "O236": [-1.92, 1.35, -2.86], "Si183": [-3.09, 0.71, -1.93], "N12": [-0.86, 2.12, 2.96], "N11": [-0.03, -1.09, 3.63], "Ga27": [1.74, -0.49, 3.67], "Al23": [-0.46, -2.85, 3.72], "Al56": [-0.07, -1.02, 5.85]}}, "change of HSE06's formation energy in a cell of twice the area, eV": 0.01}, {"charge": "−2", "formation_energy_eV": {"HSE06": 5.17, "HISS": 5.78, "r²SCAN": 3.73}, "in_HSE06": {"net_spin_moment_mu_B": 0, "atoms": [{"atom": "O267", "bonds_angstrom": {"Si206": 1.615, "Ga157": 1.868}, "bond_angles_degrees": [95.3], "iao_charge": -0.89}, {"atom": "N11", "bonds_angstrom": {"Al23": 1.833, "Ga27": 1.897, "Ga24": 1.897, "Al56": 2.189}, "bond_angles_degrees": [89.7, 89.9, 111.1, 114.3, 118.6, 124.4], "iao_charge": -0.99, "iao_charge_in_the_clean_stack": -0.97}, {"atom": "Si206", "bonds_angstrom": {"O267": 1.615, "O246": 1.628, "O160": 1.646, "O251": 1.661}, "bond_angles_degrees": [95.7, 101.2, 106.0, 112.8, 116.5, 124.3], "iao_charge": 1.77, "iao_charge_in_the_clean_stack": 1.72}, {"atom": "N12", "bonds_angstrom": {"Ga17": 1.836, "Ga24": 1.842, "Ga19": 1.852}, "bond_angles_degrees": [116.8, 117.1, 126.1], "iao_charge": -0.94, "iao_charge_in_the_clean_stack": -0.86}, {"atom": "Ga157", "bonds_angstrom": {"O158": 1.779, "O159": 1.814, "O267": 1.868, "O160": 1.966}, "bond_angles_degrees": [78.2, 95.1, 102.2, 123.2, 124.9, 129.1], "iao_charge": 1.2, "iao_charge_in_the_clean_stack": 1.11}, {"atom": "Ga24", "bonds_angstrom": {"N12": 1.842, "O160": 1.888, "N11": 1.897, "N6": 2.026}, "bond_angles_degrees": [96.2, 100.2, 106.5, 114.8, 115.8, 118.8], "iao_charge": 0.92, "iao_charge_in_the_clean_stack": 0.83}, {"atom": "N39", "bonds_angstrom": {"Al51": 1.808, "Al56": 1.852, "Ga57": 1.885, "Al84": 2.14}, "bond_angles_degrees": [89.1, 90.6, 96.6, 117.8, 120.6, 121.2], "iao_charge": -1.07, "iao_charge_in_the_clean_stack": -0.95}], "new_bonds_angstrom": {"N11–Al56": 2.19, "Ga24–O160": 1.89, "N39–Al84": 2.14, "Ga157–O267": 1.87, "Si206–O267": 1.62}, "broken_bonds_angstrom": {"N11–Si206": 3.39, "N12–Ga157": 3.92, "Ga24–N39": 3.21}, "largest_move_of_a_host_atom_angstrom": {"within 5 Å": 1.33, "beyond": 0.63}, "included_correction_for_periodic_images_eV": 0.46, "near_atoms_angstrom": {"Si206": [-0.24, -1.01, 0.3], "O267": [0.08, -0.21, -1.06], "O160": [-0.44, 0.33, 1.24], "Ga157": [0.05, 1.49, -0.28], "O251": [0.98, -2.05, 0.74], "O246": [-1.63, -1.81, 0.59], "O255": [2.37, -0.03, 0.89], "O159": [1.37, 2.36, 0.61], "O249": [-2.75, 0.34, -0.42], "O158": [-0.95, 2.83, -0.89], "Si208": [2.48, 1.49, 1.34], "Si192": [2.54, -1.61, 1.06], "Ga24": [-1.26, 0.3, 2.94], "Si183": [-3.14, 0.69, -1.96], "O236": [-1.99, 1.33, -2.92], "N11": [-0.11, -1.01, 3.69], "Si179": [-3.74, 0.01, 0.88], "Ga27": [1.7, -0.45, 3.66], "N12": [-0.95, 2.03, 3.48], "N6": [-3.2, -0.17, 2.63], "Ga19": [0.81, 2.55, 3.7], "Al23": [-0.47, -2.81, 3.71], "Ga17": [-2.23, 3.32, 3.73], "Al56": [-0.06, -1.02, 5.88], "N39": [-1.4, 0.24, 6.14], "Ga57": [-0.91, 2.06, 6.11], "Al51": [-3.14, -0.25, 6.23], "Al84": [-1.33, 0.23, 8.28]}}, "higher_forms_without_the_electronic_search": {"r²SCAN": [{"eV_higher": 1.07, "net_spin_moment_mu_B": 0, "new_bonds_angstrom": {"N11–Al56": 2.1, "Si183–O267": 1.82, "Si206–O267": 1.6}, "broken_bonds_angstrom": {"N11–Si206": 3.53, "Ga142–O154": 2.58}}, {"eV_higher": 1.64, "net_spin_moment_mu_B": 0, "new_bonds_angstrom": {"N11–Al56": 2.17, "Ga169–O251": 1.92, "Si179–O246": 1.85, "Si206–O249": 1.77, "Si206–O267": 1.52}, "broken_bonds_angstrom": {"N11–Si206": 4.07, "Si206–O251": 3.05}}]}}], "to_add_to_HSE06's_formation_energies_eV": {"with O from amorphous SiO₂ that is in equilibrium with the element Si": 4.29}, "agreement_of_the_functionals": {"formation_energies_of_one_sign": "4 of 5"}, "run_times": ["r²SCAN relaxation in our DFT code (266 atoms): 43 s on 16 vCPUs (AMD EPYC).", "search of the defect's forms with the learned potential PET-MAD, 2 runs (267 atoms): 643 to 679 s each on 16 vCPUs (AMD EPYC).", "r²SCAN single point with a search for lower states in our DFT code (266 atoms): 146 s on 16 vCPUs (AMD EPYC).", "r²SCAN rough single points on the proposed forms in our DFT code, 8 runs (267 atoms): 154 to 187 s each on 16 vCPUs (AMD EPYC 9755, Intel Xeon 6975P-C).", "r²SCAN relaxation in our DFT code, 37 runs (266 to 267 atoms): 12 to 36 s each on one H100.", "relaxations with a learned potential, and not DFT, 8 runs (267 atoms): 5 to 16 s each on one shared H100.", "r²SCAN single point with a search for lower states in our DFT code, 4 runs (267 atoms): 12 to 20 s each on one H100.", "HSE06 relaxation in our DFT code, 13 runs (266 to 533 atoms): 14 to 119 s each on one H100.", "HSE06 single point with a search for lower states in our DFT code (266 atoms): 35 s on one H200.", "HSE06 single point with a search for lower states in our DFT code, 10 runs (267 atoms): 38 to 111 s each on one H100.", "HISS single point with a search for lower states in our DFT code, 6 runs (266 to 267 atoms): 53 to 130 s each on one H100.", "TASK single point with a search for lower states in our DFT code, 5 runs (267 atoms): 15 to 40 s each on one H100.", "TASK single point with a search for lower states in our DFT code (266 atoms): 122 s on 16 vCPUs (AMD EPYC).", "HSE06 relaxation in our DFT code (532 atoms): 41 s on one H200."]}